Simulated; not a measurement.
{"formula": "Ti8Se3", "space_group": "C2/m", "property": "magnetic ground state among collinear orders", "method": {"name": "r²SCAN", "program": "dft", "known_error": "On metals with no moment on V to Ni or in an f shell in our tests, it told rightly whether a magnet has a net moment or is an antiferromagnet in 4 of 7, gave moments to 7 of 18 that have no magnetic order, and made weak magnets' moments several times too large. Its competing phases and elements may have used one too. Put on one zero, their energies agreed within 0.13 meV per atom in nine of ten, but about one magnetic run in fifty ended in another state."}, "notes": ["The moments are spins alone, and a site's is that within a sphere whose radius is about 0.4 of its atom's shortest bond.", "A label such as Ti1 counts that element's sites, in the structure's order.", "r²SCAN can give a metal moments that are too large, or that the real one lacks, and can choose the wrong order."], "caution": "Some of these results are doubtful; see the notes after them.", "values": {"magnetic_order": "antiferromagnetic", "kind_of_order_is_decided_in_this_method": true, "net_moment_μB_per_formula_unit": 0.0, "site_moments_μB": {"Ti1": [0.06, -0.06], "Ti5": [0.45, -0.45], "Ti6": [0.1, -0.1], "Ti7": [0.66, -0.66], "Ti8": [0.05, -0.05], "Ti9": [0.19, -0.19], "Ti10": [0.21, -0.21], "Ti11": [0.46, -0.46], "Ti12": [0.34, -0.34], "Ti13": [0.62, -0.62], "Ti14": [0.54, -0.54], "Ti15": [0.07, -0.07], "Ti16": [0.72, -0.72]}, "list_of_orders": [{"order": "the ground state's order (spins opposed in half of the Ti7–Ti7 pairs at 2.66 Å, half of the Ti7–Ti9 pairs at 2.77 Å, half of the Ti5–Ti7 pairs at 2.83 Å, half of the Ti12–Ti7 pairs at 3.03 Å and half of the Ti14–Ti5 pairs at 4.97 Å)", "energy_meV_per_magnetic_atom": -6.5}, {"order": "spins opposed in half of the Ti7–Ti7 pairs at 2.66 Å, half of the Ti5–Ti7 pairs at 2.83 Å, half of the Ti12–Ti7 pairs at 3.03 Å and half of the Ti14–Ti5 pairs at 4.97 Å (0.3 to 0.7 μB on only 7/11 of the Ti)", "energy_meV_per_magnetic_atom": -4.6}, {"order": "spins opposed in none of the Ti7–Ti7 pairs at 2.66 Å, all of the Ti5–Ti7 pairs at 2.83 Å and all of the Ti12–Ti7 pairs at 3.03 Å (0.2 to 0.7 μB on only 5/11 of the Ti)", "energy_meV_per_magnetic_atom": -1.2}, {"order": "parallel spins (0.2 to 0.7 μB on only 4/11 of the Ti)", "energy_meV_per_magnetic_atom": 0}]}, "structure": {"cell": {"a": 25.517, "b": 3.438, "c": 19.644, "beta": 122.16}, "sites": [["Ti", "4i", 0.0096, 0, 0.4166], ["Ti", "4i", 0.0122, 0, 0.9252], ["Ti", "4i", 0.0622, 0, 0.7871], ["Ti", "4i", 0.1508, 0, 0.6946], ["Ti", "4i", 0.1659, 0, 0.3471], ["Ti", "4i", 0.202, 0, 0.9637], ["Ti", "4i", 0.2379, 0, 0.5427], ["Ti", "4i", 0.2756, 0, 0.8953], ["Ti", "4i", 0.2911, 0, 0.3712], ["Ti", "4i", 0.3024, 0, 0.7449], ["Ti", "4i", 0.3312, 0, 0.1598], ["Ti", "4i", 0.3732, 0, 0.5674], ["Ti", "4i", 0.4036, 0, 0.0858], ["Ti", "4i", 0.4251, 0, 0.9325], ["Ti", "4i", 0.4344, 0, 0.4465], ["Ti", "4i", 0.4543, 0, 0.783], ["Se", "4i", 0.0541, 0, 0.3241], ["Se", "4i", 0.1076, 0, 0.1844], ["Se", "4i", 0.1304, 0, 0.5352], ["Se", "4i", 0.1332, 0, 0.0311], ["Se", "4i", 0.2583, 0, 0.2204], ["Se", "4i", 0.4289, 0, 0.3091]], "relaxed_in": "r²SCAN", "starting_structure": "a measured one from the Crystallography Open Database"}, "ground_state": {"method": "r²SCAN", "program": "dft", "energy_above_hull_meV_per_atom": 0}, "notes_on_the_results": {"notes": ["By their coarse meshes of k-points, the list's energies can be several meV off.", "Spins are opposed in half of the Ti7–Ti7 pairs at 2.69 Å and in half of the Ti5–Ti7 pairs at 2.83 Å. The pairs that Se bridges at over 140° are Ti–Se–Ti at 4.93 Å (141°) and 4.97 Å (144°), all parallel.", "This is the lowest state found from 24 collinear starts. The list's distances and energies, per magnetic atom, are from rougher runs with fewer k-points, on the structure relaxed from parallel spins. With the two compared states relaxed and with the full k-points, this state lies 8.4 meV per magnetic atom below parallel spins. The list leaves out further states, from −0.9 up. The atoms that count as magnetic here are 3/8 of the Ti.", "In its magnetic order, a distortion shifts atoms by up to 0.01 Å, which is averaged out in the structure that is given."]}}